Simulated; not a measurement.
{"formula": "La2Co3RuP4", "space_group": "P-4m2", "property": "magnetic ground state among collinear orders", "method": {"name": "r²SCAN", "program": "dft", "known_error": "On metals of V to Ni other than oxides and halides in our tests, it told rightly whether a magnet has a net moment or is an antiferromagnet in 82 of 96, made strong magnets' net moments 14% too large on average, and gave moments to 13 of 22 that have no magnetic order. Its competing phases and elements may have used any of our builds. Put on one zero, their energies agreed within 0.13 meV per atom in nine of ten, but about one magnetic run in fifty ended in another state."}, "notes": ["r²SCAN puts the magnetic metals Cr, Fe and Co too low in energy beside many of their compounds, so one that has been made can seem unstable, most of all where that element is among its competing phases."], "values": {"magnetic_order": "none", "kind_of_order_is_decided_in_this_method": true, "net_moment_μB_per_formula_unit": 0.0}, "structure": {"cell": {"a": 4.047, "c": 9.371}, "sites": [["La", "2g", 0, 0.5, 0.2626], ["Co", "1a", 0, 0, 0], ["Co", "2g", 0, 0.5, 0.6071], ["Ru", "1b", 0.5, 0.5, 0], ["P", "1c", 0.5, 0.5, 0.5], ["P", "1d", 0, 0, 0.5], ["P", "2g", 0, 0.5, 0.8671]], "relaxed_in": "r²SCAN", "starting_structure": "a calculated one from the Alexandria database"}, "ground_state": {"method": "r²SCAN", "program": "dft", "energy_above_hull_meV_per_atom": 71}, "notes_on_the_results": {"notes": ["No lower state came from starting with parallel or opposed spins."]}}